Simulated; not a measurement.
{"formula": "SrMg2Bi2", "space_group": "P-3m1", "property": "doping limits", "method": {"name": "r²SCAN+rVV10 supercells of the charged native defects, at one k-point, corrected for their size, and set against HSE06's band edges", "program": "VASP 6.6.1, with our DFT code for the band edges and the permittivity, and pydefect 0.10.1 for the correction", "known_error": "Where two crystals' limits differed by 0.75 eV or more, the one with the lower value had reached the higher measured carrier density in 26 of 26 p-type pairs, mostly against three oxides, and 36 of 47 n-type ones, and in wide gaps the limits can be too hopeful by 0.7 eV or more."}, "notes": ["The limits are from vacancies of Sr, Mg and Bi; interstitial Sr, Mg and Bi; the antisites Bi on Sr, Bi on Mg, Sr on Bi and Mg on Bi. Net charges are in brackets, with any spin. With its electrons paired, each is taken at its usual charges, or, if it has none, at growing charges of both signs, up to one that is too great for it, and beyond 4 only as far as its ions' full charges lead. Unpaired electrons are tried where one of those states has a level for them. A listed state needn't be the defect's stable one anywhere in the gap, and at a high charge may include carriers that the host traps beside it. The supercell has 50 atoms, and its images lie 11.5 Å apart. There, at one mean-value k-point, away from Γ, VASP relaxed 85 defect structures with PBEsol, and then, with r²SCAN+rVV10, each defect's best at each charge that it held. A relaxation stops, often at its first step in the second functional, once it is predicted to gain under 4 meV more in the first or 8 meV in the second, and that gain is counted. One that runs out of steps may have up to 50 meV left. The size correction (after Kumagai and Oba) uses a static permittivity of 15.0 to 16.3 by axis.", "A limit is the Fermi level at which the first of these native defects costs nothing, and says nothing of whether a dopant dissolves or is shallow.", "The remaining notes are on the crystal's structure and ground state.", "The ground state's two gaps alone don't show whether spin–orbit coupling has inverted the bands.", "Without spin–orbit coupling, the gap in r²SCAN+rVV10 of a compound of Pb, Bi or Po can be far wider than the real one, as it is in PbTe and Bi₂Te₃.", "With spin–orbit coupling a gap in r²SCAN+rVV10 is usually too narrow, unless the bands are inverted, so it needn't be nearer the real one than the gap without."], "values": {"host_band_gap_eV": 1.13, "p_type_limit_above_valence_band_eV": -0.32, "n_type_limit_below_conduction_band_eV": -0.32, "growth_for_these_limits": "the best for each doping"}, "structure": {"cell": {"a": 4.798, "c": 7.936}, "sites": [["Sr", "1a", 0, 0, 0], ["Mg", "2d", "1/3", "2/3", 0.3742], ["Bi", "2d", "1/3", "2/3", 0.7467]], "relaxed_in": "r²SCAN+rVV10", "starting_structure": "a calculated one from the Materials Project"}, "ground_state": {"method": "r²SCAN+rVV10", "program": "our DFT code", "energy_above_hull_meV_per_atom": 0, "magnetic_order": "none"}, "notes_on_the_results": {"notes": ["Aligned by the mean electrostatic potential, HSE06's valence-band top lies 0.15 eV below r²SCAN+rVV10's, and its conduction-band bottom 0.12 eV below r²SCAN+rVV10's, whose gap is 1.10 eV with the supercell's settings. These values leave out spin–orbit coupling, which narrows the ground state's gap by 0.57 eV. The chemical potentials are bounded by the crystal's competing phases, calculated in our DFT code with r²SCAN+rVV10 at 0 K. Any lower form of its own formula is ignored.", "p-type limit: −0.32 eV, counted from the valence-band top into the gap, and so inside the band. Only with the Fermi level there would interstitial Mg (2+) cost nothing. This is in the growth that favours p-type doping most, with chemical potentials, counted from the elements at 0 K, of −2.18 eV for Sr, −0.79 eV for Mg and 0.00 eV for Bi, in equilibrium with elemental Bi and solid SrBi₂ (structure by analogy). The limit depends on how stable solid SrBi₂ really is, for which only a predicted structure was used.", "In that growth, with the Fermi level at the valence-band top, the formation energies, in the order in which the donors would pin it, are 0.64 eV for interstitial Mg (2+), 1.39 eV for interstitial Bi (3+), 0.55 eV for Bi on Mg (+), 1.19 eV for interstitial Sr (2+), 1.59 eV for interstitial Bi (2+, spin 1/2), 0.93 eV for Bi on Sr (+), 1.09 eV for interstitial Mg (+, spin 1/2), 3.36 eV for the Bi vacancy (3+), 2.64 eV for the Bi vacancy (2+, spin 1/2), 4.21 eV for Mg on Bi (3+), 7.41 eV for Sr on Bi (5+), 6.28 eV for Sr on Bi (4+, spin 1/2), 5.53 eV for Sr on Bi (3+), 3.94 eV for Mg on Bi (2+, spin 1/2), 1.98 eV for interstitial Bi (+), 2.54 eV for the Bi vacancy (+), 5.70 eV for Sr on Bi (2+, spin 1/2), 4.08 eV for Mg on Bi (+, spin 1) and 6.25 eV for Sr on Bi (+, spin 1). Where a defect costs more at a greater charge, by these energies it never takes that charge with the Fermi level in the gap. Interstitial Mg (2+) has 6 Mg at 3.14 Å, 6 Bi at 3.28 to 3.33 Å and 2 Sr at 4.01 to 4.03 Å.", "n-type limit: −0.32 eV, counted from the conduction-band bottom into the gap, and so inside the band. Only with the Fermi level there would the Mg vacancy (2−) cost nothing. This is in the growth that favours n-type doping most, with chemical potentials, counted from the elements at 0 K, of −1.08 eV for Sr, 0.00 eV for Mg and −1.35 eV for Bi, in equilibrium with elemental Mg and solid Sr₂MgBi₂ from OQMD.", "In that growth, with the Fermi level at the conduction-band bottom, the formation energies, in the order in which the acceptors would pin it, are 0.63 eV for the Mg vacancy (2−), 1.18 eV for the Sr vacancy (2−), 2.75 eV for Mg on Bi (3−), 2.88 eV for the Bi vacancy (3−), 2.28 eV for Mg on Bi (2−, spin 1/2), 2.48 eV for the Bi vacancy (2−, spin 1/2), 4.18 eV for Bi on Sr (3−), 4.45 eV for interstitial Bi (3−), 3.93 eV for Bi on Sr (2−, spin 1/2), 4.06 eV for interstitial Bi (2−, spin 1/2), 2.14 eV for Mg on Bi (−, spin 1), 2.39 eV for the Bi vacancy (−), 3.66 eV for interstitial Bi (−), 3.86 eV for Bi on Sr (−) and 4.91 eV for Sr on Bi (−). Where a defect costs more at a greater charge, by these energies it never takes that charge with the Fermi level in the gap. Around the Mg vacancy (2−), its 4 nearest Bi (at first 2.94 Å away) move by up to 0.2 Å outwards and 0.1 Å inwards, and its 3 nearest Mg (at first 3.41 Å away) move about 0.2 Å inwards.", "Bi on Sr (3+), Bi on Sr (2+), Bi on Mg (3+), Bi on Mg (2+), Mg on Bi (5+) and Mg on Bi (4+) are left out, since each doesn't hold that charge here, and takes electrons from the valence band or from distant atoms. Bi on Sr (5−), Bi on Sr (4−), Sr on Bi (3−) and Sr on Bi (2−) are left out, since each doesn't hold that charge here, and gives electrons to the conduction band or to distant atoms. Whether a defect holds a charge was tested only in PBEsol or r²SCAN, so a state that is left out might be held with the Fermi level between r²SCAN's band edge and HSE06's. The p-type limit lies beyond r²SCAN's own band edge, so such a state could pin the Fermi level sooner. A hole or an electron in a wide orbital that is made of a band's own states is taken to move with that band's edge from r²SCAN to HSE06. The formation energies above include that change, which is 0.30 eV for the Bi vacancy (3+), −0.12 eV for interstitial Mg (+, spin 1/2) and −0.12 eV for Bi on Sr (2−, spin 1/2)."]}, "run_times": {"this_property": ["Our DFT code, r²SCAN single point, 2 runs (5 atoms): 4 s (75 k-points) and 8 s (288 k-points) on 4 vCPUs (AMD EPYC).", "Our DFT code, r²SCAN single point with band energies, 2 runs (5 atoms, 75 k-points): 6 s (bands at 19 k-points) and 8 s (bands at 68 k-points) on 4 vCPUs (AMD EPYC).", "Our DFT code, HSE06 single point with band energies (5 atoms, 144 k-points, bands at 1 k-point): 36 s on 16 vCPUs (AMD EPYC).", "Our DFT code, r²SCAN single point with band energies (5 atoms, 144 k-points, bands at 4 k-points): 7 s on 4 vCPUs (AMD EPYC).", "Our DFT code, r²SCAN DFPT Γ-point phonons, permittivity and Born charges with their ground state (5 atoms, 196 k-points, 847-point k-mesh for the density and further k-points of its own for the field's response): 48 s on 16 vCPUs (AMD EPYC).", "pydefect, finite-size charge corrections, 123 runs: 2 to 3 s each on 4 vCPUs, summing to 4.4 min.", "Its runs, timed or not, include those on the perfect crystal, and any on an element, but not those behind its hull of competing phases."]}}